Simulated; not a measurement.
{"material": "amorphous SiO₂/largely crystalline HfO₂ with an oxide layer of 75% Sn and 25% Y", "family": "dipole layers between amorphous silica and largely crystalline hafnia", "design": {"dopant": "Sn", "codopant": "Y", "share": 25}, "added_cations_1e14_per_cm2": {"Sn": 5.44, "Y": 1.81}, "method": "Learned potentials made this structure. NEP89 quenched the two films, and PET-MAD relaxed them, and then, with every mass set to 25 u, melted the middle of the stack at 5000 K, held it at 3200 K for 4.5 ps, cooled it to 1400 K in 9 ps and then to 100 K, and relaxed it. r²SCAN at 500 eV (PAW, Γ point, dipole correction) then relaxed it for up to 12 steps, towards 0.12 eV/Å. Atoms tagged 0 stayed where the potentials put them, and those tagged 2 moved as one body. The undoped stacks' and crystalline oxides' values were calculated beforehand in the DFT code, with the same PAW files. A threshold shift is the vacuum step of a blank, which is the same stack with a layer of HfO₂, less this stack's.", "check_against_measurements": "This method missed its check: for six elements, differences between mean shifts were 0.32 V off, where 0.25 was allowed and predicting no change gives 0.44. That supports a large change's direction, and not its size. The other quantities are unchecked. No measured shift was compared for Sn. Measured with Y alone, in other stacks: −0.14 V for 0.1 nm of its oxide, and −0.22 V for 0.7 nm (Zheng et al., IEEE Transactions on Electron Devices, 2022).", "limits": "There is no silicon channel, gate metal or fixed charge, and the layer was put at the interface by hand. The potentials have no explicit long-range electrostatics. PET-MAD's energies favour large dipoles more than r²SCAN's do, so it probably exaggerates differences between layers. The slab's free faces can set its gap. The melt's height is fixed by an assumed volume for each oxide, which the added thickness mostly repeats.", "note": "This is one small glass. Its step scatters from glass to glass by 0.6 to 1.2 V, depending on the layer, so only the mean of many is a prediction. A state's shares are as the DFT code divides it among the atoms, and another division would give other shares.", "zero_of_the_shifts": "The blank only adds HfO₂ to HfO₂, which should shift nothing, yet its vacuum step lies 0.26 ± 0.05 V from that of the stack with no layer, for an unknown cause. So the zero of these shifts is unsure by about that much, and those from the blank were mostly more negative than the measured ones. This layer's mean shift is negative from the blank and positive from the stack with no layer, so the calculation doesn't show which way it moves a threshold.", "threshold_shift_of_all_cells_V": {"mean": -0.056, "standard_error": 0.067, "cells": 123, "mean_from_the_stack_with_no_layer": 0.187}, "r2SCAN": {"vacuum_step_hafnia_less_silica_eV": -0.82, "slab_gap_eV": 2.792, "highest_filled_state_shares": {"O": 0.96, "Si": 0.0, "Hf": 0.03, "Sn": 0.01, "Y": 0.0}, "lowest_empty_state_shares": {"O": 0.59, "Si": 0.02, "Hf": 0.07, "Sn": 0.32, "Y": 0.01}, "threshold_shift_V": -0.576, "largest_force_left_eV_per_angstrom": 0.114, "dopants": {"Sn": {"effective_coordination_number": 4.94, "oxygen_bond_angstrom": 2.027, "share_of_its_oxygens_on_Si": 0.22, "share_of_its_oxygens_on_Hf": 0.74}, "Y": {"effective_coordination_number": 3.93, "oxygen_bond_angstrom": 2.168, "share_of_its_oxygens_on_Si": 0.44, "share_of_its_oxygens_on_Hf": 0.56}}, "Si_O_Si_bridges": 42, "oxygens_on_one_Si": 11, "O_O_bonds": 0}, "structure_from_the_learned_potentials": {"cell_angstrom": [10.5, 10.5, 29.0], "elements": "O O Si O Si O O O O O Si Si O O O O O O O Si O O Si O O O O O Si O O O O Si O Si O Si O O Si O O O Si O O O Si O Si Si Si Si Si O O O O O O O O O Si Si Si Si O Si O Si O O O Hf O O O O O O O Hf Hf O O O O O Hf Hf O O O O O O Hf Hf O O Hf O Hf O O Hf Hf O Hf Hf O O Hf O Hf O O Hf O O O O O O Hf O Hf O O Hf O O O Hf O Hf Hf O O Hf Hf O O O O O O O Sn O O O Sn Sn O O O O Sn Y Sn O Y Sn O", "tags": "11101100100001111100010011001010101110101001101101000000001100000111111121221212111222211121221111211111122112211222122221212222112211121122211211111111111111111111111", "positions_angstrom": [[10.394, 1.186, 8.917], [10.055, 4.049, 8.872], [1.4, 0.634, 9.172], [2.556, 7.418, 8.539], [9.022, 4.019, 10.136], [8.905, 2.433, 10.553], [2.048, 0.667, 7.712], [3.734, 3.728, 5.778], [1.413, 9.588, 9.671], [0.396, 8.59, 7.494], [4.088, 7.032, 8.188], [5.14, 9.681, 6.659], [4.251, 5.845, 7.101], [6.795, 3.847, 15.612], [4.49, 10.364, 11.141], [6.822, 9.652, 12.507], [0.263, 7.312, 9.837], [1.113, 6.35, 12.193], [7.866, 5.01, 7.389], [4.957, 4.532, 6.463], [5.914, 10.472, 7.861], [8.13, 0.05, 9.292], [1.022, 4.642, 8.352], [4.654, 8.32, 7.399], [7.13, 6.581, 11.273], [6.281, 8.896, 9.979], [7.579, 8.41, 7.69], [7.849, 2.363, 8.129], [7.524, 3.082, 14.268], [9.134, 9.117, 5.617], [7.802, 4.242, 13.155], [1.551, 3.405, 7.44], [7.467, 4.35, 9.721], [1.189, 8.236, 8.842], [4.987, 7.788, 11.951], [0.551, 5.999, 10.732], [5.064, 5.055, 11.629], [7.139, 3.821, 8.209], [4.42, 2.5, 11.412], [9.204, 5.132, 5.246], [2.139, 5.535, 13.148], [6.347, 9.361, 5.584], [3.873, 10.435, 5.986], [1.626, 5.163, 9.755], [5.72, 9.364, 11.436], [7.524, 7.031, 5.503], [7.123, 10.224, 15.727], [2.678, 4.329, 12.209], [2.306, 0.413, 6.128], [2.367, 1.37, 10.238], [7.704, 5.474, 5.841], [7.001, 9.549, 8.684], [0.225, 5.644, 5.634], [2.143, 3.384, 5.898], [7.676, 8.526, 6.064], [5.615, 3.677, 7.68], [6.231, 4.824, 5.434], [2.024, 1.841, 5.395], [4.732, 8.62, 14.593], [4.478, 3.568, 13.889], [0.423, 7.21, 5.178], [0.58, 5.734, 7.228], [1.295, 9.807, 5.462], [1.266, 4.502, 5.069], [0.193, 8.676, 5.903], [4.22, 3.831, 12.286], [5.566, 6.424, 10.968], [8.826, 1.506, 9.19], [4.921, 6.602, 9.51], [4.675, 7.359, 13.648], [6.959, 1.755, 13.644], [3.489, 1.14, 11.425], [9.197, 6.895, 22.096], [0.564, 3.684, 17.173], [7.448, 9.648, 23.87], [5.7, 8.359, 23.49], [3.937, 2.877, 16.513], [2.202, 4.376, 21.906], [2.154, 0.278, 18.222], [3.951, 1.965, 23.929], [7.515, 3.121, 20.181], [5.801, 6.24, 14.027], [7.259, 7.407, 16.305], [9.204, 3.117, 23.494], [0.449, 0.532, 22.396], [5.705, 4.367, 21.909], [0.453, 1.966, 23.923], [5.901, 0.19, 18.184], [5.631, 5.558, 18.177], [7.508, 0.236, 20.247], [9.198, 8.36, 23.488], [9.471, 9.153, 19.623], [3.945, 9.65, 23.864], [7.449, 7.208, 23.917], [8.753, 7.564, 13.814], [4.047, 0.253, 20.097], [3.259, 6.651, 13.502], [1.423, 0.667, 15.729], [7.449, 5.776, 22.39], [5.605, 9.304, 16.299], [7.467, 8.283, 19.759], [3.99, 8.084, 20.061], [5.691, 9.336, 19.806], [0.881, 7.472, 16.079], [2.32, 9.33, 19.747], [3.946, 7.21, 23.916], [3.949, 4.405, 23.862], [0.593, 1.599, 18.61], [7.372, 6.877, 18.262], [0.445, 9.651, 23.861], [3.948, 5.779, 22.39], [3.83, 6.769, 18.392], [7.421, 5.654, 20.252], [7.453, 1.963, 23.931], [3.95, 0.532, 22.402], [0.451, 4.406, 23.857], [0.995, 9.538, 16.658], [5.703, 9.618, 21.912], [2.2, 6.898, 22.092], [5.704, 3.114, 23.497], [2.202, 1.646, 22.108], [0.45, 0.39, 20.262], [5.699, 6.892, 22.1], [0.643, 8.288, 19.99], [2.197, 9.622, 21.906], [9.202, 4.371, 21.907], [2.202, 3.117, 23.492], [5.702, 1.642, 22.115], [3.986, 1.407, 18.065], [0.24, 3.04, 19.955], [9.2, 1.646, 22.11], [7.451, 0.529, 22.403], [0.325, 5.512, 20.306], [8.93, 2.637, 15.017], [2.139, 5.603, 18.275], [2.198, 8.362, 23.485], [9.828, 9.447, 15.402], [5.828, 4.384, 19.812], [0.448, 5.781, 22.384], [7.454, 4.404, 23.865], [9.193, 9.621, 21.91], [9.168, 4.3, 19.844], [1.359, 5.535, 16.361], [0.45, 7.21, 23.912], [5.487, 2.68, 18.758], [3.911, 5.267, 20.16], [4.161, 0.236, 16.343], [1.671, 4.86, 14.516], [5.506, 8.126, 18.029], [8.402, 4.974, 18.056], [9.245, 7.571, 15.82], [9.749, 5.566, 15.768], [9.224, 7.754, 18.001], [9.688, 5.142, 11.107], [7.645, 6.16, 13.137], [1.94, 4.332, 19.816], [10.124, 10.275, 18.006], [8.942, 2.269, 18.036], [2.607, 8.346, 17.891], [2.826, 0.969, 12.851], [4.883, 4.463, 15.699], [8.184, 10.469, 14.002], [9.155, 3.815, 16.579], [3.686, 5.921, 16.295], [3.136, 1.524, 14.854], [7.239, 1.614, 18.871], [2.544, 2.614, 18.978]]}, "structure_after_r2SCAN": {"cell_angstrom": [10.5, 10.5, 29.0], "elements": "O O Si O Si O O O O O Si Si O O O O O O O Si O O Si O O O O O Si O O O O Si O Si O Si O O Si O O O Si O O O Si O Si Si Si Si Si O O O O O O O O O Si Si Si Si O Si O Si O O O Hf O O O O O O O Hf Hf O O O O O Hf Hf O O O O O O Hf Hf O O Hf O Hf O O Hf Hf O Hf Hf O O Hf O Hf O O Hf O O O O O O Hf O Hf O O Hf O O O Hf O Hf Hf O O Hf Hf O O O O O O O Sn O O O Sn Sn O O O O Sn Y Sn O Y Sn O", "tags": "11101100100001111100010011001010101110101001101101000000001100000111111121221212111222211121221111211111122112211222122221212222112211121122211211111111111111111111111", "positions_angstrom": [[10.39, 1.181, 8.912], [10.053, 4.048, 8.865], [1.396, 0.639, 9.168], [2.556, 7.418, 8.539], [9.021, 4.024, 10.129], [8.908, 2.436, 10.548], [2.048, 0.667, 7.712], [3.734, 3.728, 5.778], [1.421, 9.593, 9.67], [0.396, 8.59, 7.494], [4.088, 7.032, 8.188], [5.14, 9.681, 6.659], [4.251, 5.845, 7.101], [6.689, 4.029, 15.561], [4.484, 10.471, 11.077], [6.787, 9.782, 12.479], [0.226, 7.318, 9.794], [1.061, 6.452, 12.15], [7.866, 5.01, 7.389], [4.957, 4.532, 6.463], [5.914, 10.472, 7.861], [8.134, 0.05, 9.28], [1.022, 4.642, 8.352], [4.654, 8.32, 7.399], [7.128, 6.678, 11.264], [6.262, 8.932, 9.977], [7.579, 8.41, 7.69], [7.849, 2.363, 8.129], [7.414, 3.252, 14.22], [9.134, 9.117, 5.617], [7.736, 4.402, 13.116], [1.551, 3.405, 7.44], [7.466, 4.354, 9.718], [1.189, 8.236, 8.842], [4.972, 7.899, 11.925], [0.521, 6.021, 10.705], [5.054, 5.166, 11.623], [7.139, 3.821, 8.209], [4.384, 2.621, 11.359], [9.204, 5.132, 5.246], [2.104, 5.656, 13.094], [6.347, 9.361, 5.584], [3.873, 10.435, 5.986], [1.614, 5.18, 9.751], [5.697, 9.465, 11.408], [7.524, 7.031, 5.503], [6.998, 10.515, 15.675], [2.647, 4.452, 12.155], [2.306, 0.413, 6.128], [2.349, 1.422, 10.204], [7.704, 5.474, 5.841], [7.001, 9.549, 8.684], [0.225, 5.644, 5.634], [2.143, 3.384, 5.898], [7.676, 8.526, 6.064], [5.615, 3.677, 7.68], [6.231, 4.824, 5.434], [2.024, 1.841, 5.395], [4.659, 8.8, 14.516], [4.423, 3.729, 13.851], [0.423, 7.21, 5.178], [0.58, 5.734, 7.228], [1.295, 9.807, 5.462], [1.266, 4.502, 5.069], [0.193, 8.676, 5.903], [4.186, 3.949, 12.244], [5.568, 6.524, 10.961], [8.824, 1.506, 9.186], [4.933, 6.64, 9.499], [4.614, 7.51, 13.614], [6.842, 1.944, 13.57], [3.485, 1.241, 11.38], [9.049, 7.217, 21.995], [0.425, 3.905, 17.074], [7.3, 9.97, 23.769], [5.552, 8.681, 23.389], [3.811, 3.132, 16.445], [2.054, 4.697, 21.806], [2.007, 0.57, 18.108], [3.804, 2.287, 23.828], [7.379, 3.418, 20.074], [5.73, 6.392, 14.025], [7.14, 7.676, 16.216], [9.056, 3.438, 23.393], [0.301, 0.853, 22.295], [5.558, 4.689, 21.809], [0.305, 2.287, 23.822], [5.769, 0.474, 18.104], [5.493, 5.82, 18.063], [7.376, 0.541, 20.155], [9.05, 8.682, 23.388], [9.328, 9.47, 19.534], [3.797, 9.971, 23.763], [7.301, 7.53, 23.816], [8.692, 7.749, 13.758], [3.897, 0.55, 19.99], [3.209, 6.79, 13.43], [1.306, 0.855, 15.573], [7.301, 6.098, 22.289], [5.493, 9.566, 16.213], [7.312, 8.587, 19.669], [3.836, 8.38, 19.972], [5.542, 9.621, 19.721], [0.761, 7.676, 15.992], [2.16, 9.63, 19.656], [3.799, 7.532, 23.815], [3.801, 4.727, 23.761], [0.443, 1.893, 18.506], [7.231, 7.171, 18.183], [0.297, 9.972, 23.76], [3.8, 6.1, 22.289], [3.681, 7.052, 18.312], [7.272, 5.958, 20.141], [7.306, 2.285, 23.83], [3.802, 0.853, 22.301], [0.303, 4.728, 23.757], [0.864, 9.775, 16.56], [5.555, 9.94, 21.811], [2.052, 7.22, 21.991], [5.556, 3.435, 23.396], [2.054, 1.967, 22.007], [0.298, 0.695, 20.164], [5.551, 7.214, 21.999], [0.489, 8.599, 19.91], [2.049, 9.943, 21.805], [9.054, 4.692, 21.806], [2.054, 3.439, 23.391], [5.555, 1.964, 22.014], [3.84, 1.67, 17.984], [0.094, 3.342, 19.855], [9.052, 1.968, 22.009], [7.303, 0.85, 22.302], [0.19, 5.818, 20.198], [8.814, 2.811, 14.973], [2.001, 5.863, 18.172], [2.05, 8.684, 23.385], [9.695, 9.663, 15.334], [5.684, 4.675, 19.719], [0.301, 6.102, 22.284], [7.306, 4.726, 23.764], [9.046, 9.943, 21.809], [9.032, 4.61, 19.751], [1.239, 5.743, 16.266], [0.302, 7.532, 23.811], [5.326, 2.957, 18.705], [3.767, 5.578, 20.054], [4.035, 0.476, 16.265], [1.621, 4.994, 14.46], [5.364, 8.395, 17.943], [8.273, 5.254, 17.95], [9.139, 7.788, 15.764], [9.631, 5.773, 15.654], [9.084, 8.031, 17.929], [9.684, 5.145, 11.097], [7.599, 6.317, 13.148], [1.791, 4.617, 19.729], [9.997, 10.56, 17.904], [8.791, 2.533, 17.944], [2.451, 8.62, 17.813], [2.82, 1.072, 12.802], [4.783, 4.699, 15.645], [8.111, 10.696, 13.967], [9.006, 4.052, 16.493], [3.557, 6.155, 16.198], [3.012, 1.758, 14.771], [7.086, 1.907, 18.784], [2.397, 2.898, 18.903]]}, "run_times": ["melt and quench of 2 cells with the learned potential PET-MAD, 64 runs (167 atoms): 2,192 to 5,399 s each on 4 vCPUs (AMD EPYC, Intel Xeon).", "r²SCAN relaxation, 127 runs (167 atoms): 117 to 1,279 s each on 16 vCPUs (AMD EPYC, Intel Xeon).", "HSE06 single point, 4 runs (167 atoms): 496 to 995 s each on 16 vCPUs (AMD EPYC, Intel Xeon)."]}